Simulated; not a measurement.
{"formula": "MgRh2Al3", "space_group": "Cmcm", "property": "relaxed structure and formation energy", "method": {"name": "r²SCAN", "program": "dft", "known_error": "On alloys and other crystals with few anions or none in our tests, it missed measured formation enthalpies by 0.05 eV per atom and volumes by 1.5% on average. Its competing phases and elements may have used any of our builds. Put on one zero, their energies agreed within 0.13 meV per atom in nine of ten, but about one magnetic run in fifty ended in another state."}, "notes": ["The hull is built from a list of measured and predicted phases of these elements, in the same method. Most of those were relaxed by a learned potential and then loosely by DFT, which in a few left the potential's cell as it was.", "In our tests the cohesive energies of 22 transition metals missed by 0.4 eV per atom on average, and a compound carries its elements' errors in proportion.", "The states at the Fermi level are averaged over about 0.1 eV.", "A label such as Al1 counts that element's sites, in the structure's order.", "The formation energy is relative to hcp Mg, fcc Rh and fcc Al.", "Our list of phases has no other structure of this formula, so none was compared."], "values": {"formation_energy_eV_per_atom": -0.719, "energy_above_hull_meV_per_atom": 109, "cohesive_energy_eV_per_atom": 4.61, "band_gap_eV": 0.0, "states_at_fermi_level_per_eV_per_atom": 0.28, "unenhanced_sommerfeld_coefficient_mJ_per_K2_per_mol_of_atoms": 0.65, "density_g_per_cm3": 4.96, "volume_Å3_per_atom": 17.37, "magnetic_order": "none", "dimensions_of_bonding": 3, "is_polar": false, "nearest_neighbours_Å": {"Rh–Al": 2.51, "Mg–Rh": 2.74}, "neighbours": {"Mg": "4 Rh at 2.74 Å, 2 Mg at 2.81 Å and 4 Al (2 at 3.04 and 2 at 3.05 Å)", "Rh": "6 Al (2 at 2.51, 2 at 2.52 and 2 at 2.53 Å), 2 Mg at 2.74 Å and 2 Rh at 2.81 Å", "Al1": "4 Rh at 2.51 Å and 6 Al (2 at 2.81, 2 at 3.04 and 2 at 3.05 Å)", "Al2": "4 Rh (2 at 2.52 and 2 at 2.53 Å), 4 Al (2 at 2.81, 1 at 3.04 and 1 at 3.05 Å) and 2 Mg at 3.04 and 3.05 Å"}, "lowest_mixture_of_other_formulas": [{"formula": "RhAl", "space_group": "Pm-3m", "share_of_atoms": 0.444, "formation_energy_eV_per_atom": -1.167, "structure_is_from": "the Materials Project"}, {"formula": "Rh2Al5", "space_group": "P6_3/mmc", "share_of_atoms": 0.389, "formation_energy_eV_per_atom": -0.797, "structure_is_from": "the Materials Project"}, {"formula": "Mg", "share_of_atoms": 0.167}], "energy_above_that_mixture_meV_per_atom": 109}, "structure": {"cell": {"a": 8.856, "b": 8.367, "c": 5.625}, "sites": [["Mg", "4c", 0, 0.003, 0.25], ["Rh", "8e", 0.2659, 0, 0], ["Al", "4c", 0, 0.4992, 0.25], ["Al", "8g", 0.2484, 0.7503, 0.25]], "relaxed_in": "r²SCAN", "before_relaxation": {"source": "a calculated one from the Alexandria database", "space_group": "Cmcm", "cell": {"a": 8.88, "b": 8.349, "c": 5.644}, "sites": [["Mg", "4c", 0, 0.0482, 0.25], ["Rh", "8e", 0.2656, 0, 0], ["Al", "4c", 0, 0.4835, 0.25], ["Al", "8g", 0.2209, 0.7542, 0.25]]}}, "notes_on_the_results": {"notes": ["DFT reaches this structure both by itself and after a learned potential has taken the relaxation's first steps. No distortion of lower symmetry was looked for, except any that an order of spins or orbitals brings, so the crystal may be unstable against one.", "No lower state came from starting with parallel spins."]}, "run_times": {"relaxation_and_ground_state": ["The learned potential PET-MAD, first guess at the structure, which DFT may not use (12 atoms): 11 s on 4 vCPUs (AMD EPYC).", "r²SCAN single point, 5 runs (12 atoms): from 13 s (180 k-points, light settings) to 23 s (180 k-points, spin-polarised, light settings) on 4 vCPUs (Intel Xeon), summing to 89 s.", "r²SCAN relaxation, 4 runs (12 atoms): from 9 s (180 k-points, 3 steps) to 16 s (448 k-points, 5 steps) on 16 vCPUs (Intel Xeon), summing to 50 s.", "r²SCAN single point with band energies (12 atoms, 240 k-points, bands at 197 k-points): 11 s on 16 vCPUs (Intel Xeon).", "Together these used 23 vCPU-minutes."]}}